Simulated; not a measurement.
{"formula": "Sr3CrTa2O9", "space_group": "P-3m1", "property": "magnetic ordering temperature, exchange couplings and magnons", "method": {"name": "r²SCAN linear response, with a classical Monte Carlo", "program": "The DFT code and UppASD 6.0.2"}, "notes": ["The spins are turned slightly, with all the electrons free to relax, and the energy is mapped on E = −Σ J e·e over pairs of unit vectors, so a positive J favours parallel spins.", "The response leaves out the U with which the crystal was relaxed.", "The Curie–Weiss temperature is much rougher than an ordering temperature, and can have the wrong sign where couplings compete.", "A coupling's neighbours are the number of such pairs that an atom of its first site has, on average.", "The values leave out spin–orbit coupling.", "The remaining notes are on the crystal's structure and ground state.", "r²SCAN+U can choose the wrong magnetic order, or give one to a crystal that really has none."], "caution": "Some of these results are doubtful; see the notes after them.", "values": {"curie_temperature_K": 457, "mean_field_temperature_K": 550, "curie_weiss_temperature_K": 550, "model_keeps_the_order": true, "magnon_bandwidth_meV": 203, "spin_wave_stiffness_meV_Å2": 1190, "exchange_stiffness_pJ_per_m": 5.0, "mean_spins_with_what_they_induce_μB": {"Cr": 2.0}, "chief_couplings": [{"pair": "Cr–Cr", "distance_Å": 5.62, "neighbours": 6, "J_meV": 13.7}, {"pair": "Cr–Cr", "distance_Å": 6.9, "neighbours": 2, "J_meV": 2.1}, {"pair": "Cr–Cr", "distance_Å": 8.89, "neighbours": 12, "J_meV": 4.4}, {"pair": "Cr–Cr", "distance_Å": 11.93, "neighbours": 6, "J_meV": 0.6}, {"pair": "Cr–Cr", "distance_Å": 11.93, "neighbours": 6, "J_meV": -0.1}]}, "structure": {"cell": {"a": 5.618, "c": 6.896}, "sites": [["Sr", "1a", 0, 0, 0], ["Sr", "2d", "1/3", "2/3", 0.3406], ["Cr", "1b", 0, 0, 0.5], ["Ta", "2d", "1/3", "2/3", 0.8246], ["O", "3e", 0.5, 0, 0], ["O", "6i", 0.1659, 0.8341, 0.6661]], "relaxed_in": "r²SCAN+U (U = 1 eV on Cr)", "starting_structure": "a calculated one from the Alexandria database"}, "ground_state": {"method": "r²SCAN+U", "program": "dft", "energy_above_hull_meV_per_atom": 46, "magnetic_order": "ferromagnetic"}, "notes_on_the_results": {"notes": ["An oxide or a halide without a gap is often a false metal, whose couplings can be far from the real crystal's.", "In this calculation it is a metal. The moment on Ta (0.25 μB) counts as induced, and not as a spin. Induced moments are by Hirshfeld's partitioning.", "All of one atom's couplings add up to: Cr +142 meV. The model fades them out between 12 and 24 Å, and each sum is of the faded ones, though the chief couplings are given whole.", "In the model this order is stable against every small turn, so no spiral, canting or other order lies lower.", "The magnons are from linear spin-wave theory without anisotropy. Their stiffness is the geometric mean of three principal values that run from 1100 to 1400 meV Å². The higher magnons would be broadened by the electrons' spin flips.", "The response is on a k-mesh of 525 points, with a smearing of 0.1 eV.", "A metal's distant couplings converge slowly. In our test on 142 metals of up to 16 atoms, by the force theorem, a k-mesh 1.5 times as fine, with the couplings faded out by 36 Å, changed the mean-field temperature by a median 1%. It changed those stiffnesses and magnon speeds that we would give as values by a median 3%, and one in ten by over 14%, and it reversed the order's stability against small turns in 9 of the metals.", "The remaining notes are on the crystal's structure and ground state.", "The lowest calculated mixture of competing phases rests on the fitted energy of Cr, with which that metal's compounds are usually off by 0.1 eV for each of its atoms, and seldom by over 0.3. Alloys and other metal-rich compounds of Cr are left out in r²SCAN+U, and one of them might lower the mixture.", "The Cr ions lie on a symmetry axis and, by a rough count from the net moment, may have their d level partly filled. Uniform strains that split it led to no clearly lower state, but no run started from a Jahn–Teller distortion that alternates from ion to ion. So r²SCAN+U could have missed a gap that needs such a distortion, or an order of the orbitals or charges.", "The ground state's Fermi level lies about 0.9 eV above a gap of about 1.9 eV, with 1 electron between them for every 15 atoms.", "The crystal comes out as a metal with its U, which suits insulators: a U favours moments, and an order of charges or orbitals that would open a gap can be missed."]}, "run_times": {"this_property": ["r²SCAN single point (15 atoms, 100 k-points, spin-polarised, light settings): 15 s on 4 vCPUs (AMD EPYC).", "r²SCAN single point with exchange couplings (15 atoms, 525 k-points, spin-polarised): 13 min on 4 vCPUs (Intel Xeon).", "UppASD, classical Heisenberg Monte Carlo temperature scan with the model's ground state and spin waves (1 spin and 153 couplings per cell, supercells of some thousands of spins): 3.4 min on 2 vCPUs (AMD EPYC).", "Together these used 62 vCPU-minutes."]}}